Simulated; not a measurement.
{"formula": "Ti4SnC3", "space_group": "P6_3/mmc", "property": "relaxed structure and formation energy", "method": {"name": "r²SCAN", "program": "dft", "known_error": "On alloys and other crystals with few anions or none in our tests, it missed measured formation enthalpies by 0.05 eV per atom and volumes by 1.5% on average. Its competing phases and elements may have used any of our builds. Put on one zero, their energies agreed within 0.13 meV per atom in nine of ten, but about one magnetic run in fifty ended in another state."}, "notes": ["A learned potential took the relaxation's first steps, and DFT finished it. No distortion of lower symmetry was looked for, except any that an order of spins or orbitals brings, so the crystal may be unstable against one.", "The values with spin–orbit coupling rest on a further run, with no atom moved. All the others leave it out.", "The hull is built from a list of measured and predicted phases of these elements, in the same method. Most of those were relaxed by a learned potential and then loosely by DFT, which in a few left the potential's cell as it was.", "In our tests the cohesive energies of 22 transition metals missed by 0.4 eV per atom on average, and a compound carries its elements' errors in proportion.", "The states at the Fermi level are averaged over about 0.1 eV.", "A label such as Ti1 counts that element's sites, in the structure's order.", "Our list of phases has no other structure of this formula, so none was compared.", "r²SCAN puts grey tin, the reference for Sn, about 0.1 eV per atom too far below white tin, the metal (against the real difference in Mehl et al., arXiv:2010.07168). So a metal's formation energy can be about 0.1 eV too high for each Sn atom, as our fit to measured intermetallics also finds, with a wide scatter. That changes its energy above the hull only where elemental Sn is a competing phase."], "values": {"formation_energy_eV_per_atom": -0.913, "energy_above_hull_meV_per_atom": 1, "cohesive_energy_eV_per_atom": 6.52, "band_gap_eV": 0.0, "states_at_fermi_level_per_eV_per_atom": 0.33, "unenhanced_sommerfeld_coefficient_mJ_per_K2_per_mol_of_atoms": 0.77, "density_g_per_cm3": 5.76, "volume_Å3_per_atom": 12.48, "magnetic_order": "none", "formation_energy_with_spin_orbit_eV_per_atom": -0.913, "band_gap_with_spin_orbit_eV": 0.0, "states_at_fermi_level_with_spin_orbit_per_eV_per_atom": 0.33, "dimensions_of_bonding": 3, "is_polar": false, "nearest_neighbours_Å": {"Ti–C": 2.08, "Ti–Sn": 2.96}, "neighbours": {"Ti1": "3 C at 2.08 Å, 3 Sn at 2.96 Å and 9 Ti (3 at 2.98 and 6 at 3.12 Å)", "Ti2": "6 C (3 at 2.16 and 3 at 2.25 Å) and 12 Ti (6 at 2.98 and 6 at 3.12 Å) [TiC₆ octahedron]", "Sn": "6 Ti at 2.96 Å and 6 Sn at 3.12 Å [anticuboctahedron]", "C1": "6 Ti at 2.16 Å", "C2": "6 Ti (3 at 2.08 and 3 at 2.25 Å)"}, "lowest_mixture_of_other_formulas": [{"formula": "Ti3SnC2", "space_group": "P6_3/mmc", "share_of_atoms": 0.75, "formation_energy_eV_per_atom": -0.892, "structure_is_from": "the Materials Project"}, {"formula": "TiC", "space_group": "Fm-3m", "share_of_atoms": 0.25, "formation_energy_eV_per_atom": -0.98, "structure_is_from": "the Materials Project"}], "energy_above_that_mixture_meV_per_atom": 1}, "structure": {"cell": {"a": 3.122, "c": 23.654}, "sites": [["Ti", "4e", 0, 0, 0.1508], ["Ti", "4f", "1/3", "2/3", 0.0502], ["Sn", "2c", "1/3", "2/3", 0.25], ["C", "2a", 0, 0, 0], ["C", "4f", "1/3", "2/3", 0.6068]], "relaxed_in": "r²SCAN", "before_relaxation": {"source": "a calculated one, made by putting other elements into a structure from the Materials Project or the Crystallography Open Database and relaxing it with the learned potential PET-OMat", "space_group": "P6_3/mmc", "cell": {"a": 3.14, "c": 23.605}, "sites": [["Ti", "4e", 0, 0, 0.1508], ["Ti", "4f", "1/3", "2/3", 0.0501], ["Sn", "2c", "1/3", "2/3", 0.25], ["C", "2a", 0, 0, 0], ["C", "4f", "1/3", "2/3", 0.6073]]}}, "notes_on_the_results": {"notes": ["Through its 3 C, Ti1 shares edges with 3 Ti, and corners with 9 Ti (Ti–C–Ti 97 to 173°). Through its 6 C, Ti2 shares edges with 12 Ti, and corners with 6 Ti (Ti–C–Ti 173 to 180°). That count leaves out Sn.", "The formation energy is relative to ω-Ti (lower in r²SCAN than its usual form), grey Sn and graphite.", "The relaxed crystal is itself among the listed phases, one from OQMD.", "No lower state came from starting with parallel spins."]}, "run_times": {"relaxation_and_ground_state": ["The learned potential PET-MAD, first guess at the structure, which DFT may not use (16 atoms): 9 s on 4 vCPUs (Intel Xeon).", "r²SCAN single point, 5 runs (16 atoms): from 12 s (768 k-points) to 23 s (242 k-points, spin-polarised, light settings) on 4 vCPUs, summing to 75 s.", "r²SCAN relaxation (16 atoms, 288 k-points, 5 steps): 10 s on 16 vCPUs (Intel Xeon).", "r²SCAN single point with band energies (16 atoms, 338 k-points, bands at 116 k-points): 32 s on 4 vCPUs (Intel Xeon 6975P-C).", "r²SCAN single point with density of states (16 atoms, 162 k-points, 1,296-point k-mesh for the density of states): 13 s on 4 vCPUs (Intel Xeon 6975P-C).", "r²SCAN+SOC single point with density of states (16 atoms, 162 k-points, 1,296-point k-mesh for the density of states): 3 s on one H100 GPU.", "Together these used 11 vCPU-minutes and 3 s of an H100."]}}